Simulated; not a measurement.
{"formula": "ZrTa4Mo5", "space_group": "P4/mmm", "property": "Bader charges", "method": {"name": "r²SCAN, with Bader's analysis of the density", "program": "our DFT code", "known_error": "In our tests on over 100 crystals, our DFT code's and VASP's mean charges of an element differed by 0.01 e in the median, and by about 0.3 e at most, in perchlorates, where our DFT code's match a calculation with all the electrons."}, "notes": ["Sites are numbered by element in the order of the structure's list, and are given only where an element's atoms differ by 0.05 e or more.", "A Bader charge is not an oxidation state: in a salt it's usually smaller, and in an alloy it also counts how the atoms share the space.", "Our own script averages the atoms' charges, and gives any maximum of the density on a bond between two like atoms of a non-metal or metalloid to those atoms.", "Electrons between the atoms, as in an electride, count as an atom's unless the density has a maximum there.", "The values leave out spin–orbit coupling."], "structure": {"cell": {"a": 3.231, "c": 16.283}, "sites": [["Zr", "1a", 0, 0, 0], ["Ta", "2g", 0, 0, 0.204], ["Ta", "2g", 0, 0, 0.4017], ["Mo", "1d", 0.5, 0.5, 0.5], ["Mo", "2h", 0.5, 0.5, 0.108], ["Mo", "2h", 0.5, 0.5, 0.3032]], "relaxed_in": "r²SCAN", "starting_structure": "a calculated one from the Alexandria database"}, "values": {"mean_charges_e": {"Zr": 1.05, "Ta": 0.55, "Mo": -0.65}, "charges_of_unlike_sites_e": {"Mo1": -0.56, "Mo2": -0.81, "Mo3": -0.54}, "mean_basin_volumes_Å3": {"Zr": 14.6, "Ta": 15.6, "Mo": 18.6}}, "ground_state": {"method": "r²SCAN", "program": "our DFT code", "energy_above_hull_meV_per_atom": 52, "magnetic_order": "none"}, "run_times": {"this_property": ["Our DFT code, r²SCAN single point with Bader charges (10 atoms, 484 k-points): 42 s on 4 vCPUs (AMD EPYC)."]}}